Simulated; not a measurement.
{"formula": "GeSb2Te4", "space_group": "R3m", "property": "point defect", "of": {"defect": "Te on Ge's site"}, "method": {"name": "r²SCAN+rVV10 supercell at one k-point, searched from several starting structures in PBEsol, corrected for its size, and set against HSE06's band edges", "program": "VASP 6.6.1, with our DFT code for the band edges and the permittivity, and pydefect 0.10.1 for the correction", "known_error": "This sort of defect wasn't checked systematically, but donors' levels deeper than 0.1 eV were 0.4 eV from measured ones on average, and anion vacancies' 0.6 eV; formation energies were 0.5 eV off for Schottky and Frenkel pairs, nearly all in halides, and a like calculation of neutral oxygen vacancies was 0.8 eV off."}, "notes": ["Charges from +2 to 0 were calculated, in a supercell of 49 atoms whose images lie 11.2 Å apart. There, at one mean-value k-point, away from Γ, VASP relaxed twelve defect structures with PBEsol, and then, with r²SCAN+rVV10, the best at each charge that the defect held. A relaxation stops, often at its first step in the second functional, once it is predicted to gain under 4 meV more in the first or 8 meV in the second, and that gain is counted. One that runs out of steps may have up to 50 meV left. The size correction (after Kumagai and Oba) uses a static permittivity of 23 to 141 by axis, from our DFT code's perturbation theory with r²SCAN. That functional gives this crystal a direct gap of only 0.33 eV, so the permittivity is a rough one, from a coarse k-mesh that avoids the points of high symmetry.", "Only the nearest neighbours are listed, so longer bonds may be left out.", "The remaining notes are on the crystal's structure and ground state.", "Without spin–orbit coupling, a narrow gap in r²SCAN+rVV10 of a compound of Sb, Te, Hg or Tl can be too wide as well as too narrow.", "With spin–orbit coupling a gap in r²SCAN+rVV10 is usually too narrow, so it needn't be nearer the real one than the gap without."], "caution": "Some of these results are doubtful; see the notes after them.", "values": {"host_band_gap_eV": 0.4, "stable_charges": [0], "further_charges_may_be_stable": true, "transition_levels": [], "formation_energy_with_fermi_level_at_valence_band_top_eV": {"+2": 1.02, "+1": 1.07, "0": 0.97}, "formation_energy_with_fermi_level_in_mid_gap_eV": 0.97, "growth_for_these_energies": {"favours_the_defect": "most", "chemical_potentials_from_elements_at_0_K_eV": {"Te": -0.14, "Ge": 0.0}, "in_equilibrium_with": ["the phases into which the crystal would decompose, in its place", "elemental Ge", "solid GeSbTe₃ (structure by analogy)", "solid GeSb₆Te₁₀ (structure by analogy)"]}}, "structure": {"cell": {"a": 4.223, "c": 42.779}, "sites": [["Ge", "3a", 0, 0, 0], ["Sb", "3a", 0, 0, 0.2422], ["Sb", "3a", 0, 0, 0.4816], ["Te", "3a", 0, 0, 0.1081], ["Te", "3a", 0, 0, 0.3663], ["Te", "3a", 0, 0, 0.6164], ["Te", "3a", 0, 0, 0.8624]], "relaxed_in": "r²SCAN+rVV10", "starting_structure": "a calculated one from the Materials Project"}, "ground_state": {"method": "r²SCAN+rVV10", "program": "our DFT code", "energy_above_hull_meV_per_atom": 17, "magnetic_order": "none"}, "notes_on_the_results": {"notes": ["Aligned by the mean electrostatic potential, HSE06's valence-band top lies 0.06 eV below r²SCAN+rVV10's, and its conduction-band bottom 0.08 eV above r²SCAN+rVV10's, whose gap is 0.26 eV with the supercell's settings. Spin–orbit coupling is left out, and may narrow that gap by up to a few tenths of an eV. Unless it is said below, a deep level stays put while those edges move, so its depth changes by that edge's shift.", "The defect is neutral at every Fermi level, with no level in the gap. No positive state was found to be stable in the gap (though the crossing (+2/0) lies only 0.03 eV inside the valence band).", "At a charge of 0, it has 3 Te at 2.93 to 2.98 Å, where Ge had 6 Te at 2.82 to 3.25 Å (of which 3 Te are now 3.88 to 4.15 Å away), and lies 1.0 Å off the site.", "At a charge of +2 it or the atoms near it can rearrange, but the best such structure that was found misses being stable by 0.05 eV where it comes nearest: it has 6 Te at 2.87 to 3.40 Å, where Ge had 6 Te at 2.82 to 3.25 Å.", "These energies put the crystal 17 meV per atom above its competing phases of other formulas, which is within the functional's error, so it is taken as level with them, which narrows the chemical potentials' range or fixes them.", "No run was made at a negative charge, since the search stops where PBEsol shows no level of the defect's own for more electrons, so such a state isn't ruled out.", "The remaining notes are on the crystal's structure and ground state.", "The crystal's relaxation moved far from the starting structure.", "Another structure of this formula, one from Alexandria in space group R-3m, lies 9 meV per atom below the crystal."]}, "run_times": {"this_property": ["Our DFT code, r²SCAN single point, 2 runs (7 atoms): 5 s (49 k-points) and 11 s (196 k-points) on 4 vCPUs (AMD EPYC).", "Our DFT code, r²SCAN single point with band energies, 7 runs (7 atoms): from 9 s (100 k-points, bands at 4 k-points) to 18 s (121 k-points, bands at 88 k-points) on 4 vCPUs (AMD EPYC), summing to 84 s.", "Our DFT code, HSE06 single point with band energies, 2 runs (7 atoms, 100 k-points): 30 min (bands at 3 k-points) and 34 min (bands at 5 k-points) on 16 vCPUs (AMD EPYC).", "Our DFT code, r²SCAN DFPT permittivity and Born charges with their ground state (7 atoms, 49 k-points): 7.0 min on 4 vCPUs (AMD EPYC).", "Our DFT code, r²SCAN DFPT Γ-point phonons with their ground state (7 atoms, 49 k-points): 7.3 min on 16 vCPUs (AMD EPYC).", "pydefect, finite-size charge corrections, 9 runs: 2 to 4 s each on 4 vCPUs, summing to 24 s.", "Its runs, timed or not, include those on the perfect crystal, and any on an element, but not those behind its hull of competing phases."]}}